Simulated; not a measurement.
{"material": "Os2Al3", "structure_type": "Os2Al3 type", "space_group": "I4/mmm (139)", "method": "Plane-wave PAW DFT, on a perfect, fully ordered crystal. r²SCAN, PBEsol and RPBE each relaxed it at 0 K within its space group, and searched its primitive cell for a lower electronic or magnetic state. Each keeps its own lattice. The main method is r²SCAN, whose lattice and moments any further method takes, with no such search. Spin–orbit coupling is left out unless it's named. Each film or square line is a flawless single crystal at 295 K, with the bulk's bands, and with walls that are assumed to scatter every electron diffusely. Grain boundaries, liners, surface states and confinement are left out, so the narrowest widths only show that model's limit. It's solved in the relaxation-time approximation, in which each state takes the transport time of the nearest patch of the Fermi surface in the bulk's full Boltzmann solution for scattering by phonons. A mean is over 192 evenly spread orientations, as for long grains in series.", "lab_check": "This model passed its lab check on elemental metals' films. With diffuse faces the main method differed from 16 measured rises in resistivity of thin single-crystal films, of 6 elemental metals and nearly all from one laboratory, by 39% on average (12 too low), where our limit for passing is 50%, and gave about half of the one magnet's. It differed from 12 less certain values by a factor of 1.5 on average. An earlier study of this model missed a stricter limit on more films. Lines are unchecked. No compound has a firm check.", "conventional_cell_by_method": {"r²SCAN": {"a_A": 3.1058, "c_A": 14.1723}, "PBEsol": {"a_A": 3.101, "c_A": 14.1615}, "RPBE": {"a_A": 3.1445, "c_A": 14.334}}, "primitive_cell_in_r²SCAN": {"vectors_A": [[-1.5529, 1.5529, 7.0862], [1.5529, -1.5529, 7.0862], [1.5529, 1.5529, -7.0862]], "fractional_sites": [["Al", 0.0, 0.0, 0.0], ["Al", 0.1958, 0.1958, 0.0], ["Al", 0.8042, 0.8042, 0.0], ["Os", 0.3932, 0.3932, 0.0], ["Os", 0.6068, 0.6068, 0.0]]}, "largest_difference_from_a_fuller_solution_on_the_Cartesian_axes_at_5_to_20_nm_percent": {"r²SCAN": 2.2, "PBEsol": 1.7, "RPBE": 2.0, "r²SCAN with spin–orbit coupling": 2.5}, "widths_nm": [2, 3, 4, 5, 7, 10, 15, 20, 30, 50], "mean_resistivity_uohm_cm": {"r²SCAN": {"bulk": 20.5, "film": [71.9, 56.6, 48.4, 43.3, 37.1, 32.2, 28.2, 26.2, 24.2, 22.6], "line": [136.0, 98.3, 79.1, 67.4, 53.9, 43.7, 35.7, 31.7, 27.7, 24.7]}, "PBEsol": {"bulk": 21.0, "film": [70.3, 55.5, 47.7, 42.7, 36.8, 32.1, 28.3, 26.4, 24.5, 23.0], "line": [131.0, 94.6, 76.4, 65.3, 52.6, 42.9, 35.3, 31.6, 27.8, 25.0]}, "RPBE": {"bulk": 24.4, "film": [77.7, 61.7, 53.2, 47.8, 41.4, 36.3, 32.2, 30.2, 28.1, 26.6], "line": [142.0, 103.0, 83.8, 71.9, 58.2, 47.8, 39.7, 35.7, 31.7, 28.6]}, "r²SCAN with spin–orbit coupling": {"bulk": 31.7, "film": [91.1, 73.0, 63.3, 57.3, 50.1, 44.4, 39.9, 37.7, 35.5, 33.9], "line": [164.0, 120.0, 97.8, 84.4, 68.9, 57.2, 48.2, 43.7, 39.4, 36.1]}}, "least_and_most_of_the_orientations_tried_in_r²SCAN_uohm_cm": {"film": {"5 nm": [13.0, 88.8], "10 nm": [11.5, 65.0], "20 nm": [10.7, 52.6]}, "line": {"5 nm": [22.1, 143.0], "10 nm": [16.2, 89.2], "20 nm": [13.0, 63.6]}}, "by_top_face_in_r²SCAN_uohm_cm": {"(001), with the current along [100]": {"film": {"5 nm": 13.0, "10 nm": 11.5, "20 nm": 10.7}, "line": {"5 nm": 22.1, "10 nm": 16.2, "20 nm": 13.0}}, "(001), with the current at right angles to [100]": {"film": {"5 nm": 13.0, "10 nm": 11.5, "20 nm": 10.7}, "line": {"5 nm": 22.1, "10 nm": 16.2, "20 nm": 13.0}}, "(100), with the current along [010]": {"film": {"5 nm": 18.8, "10 nm": 14.6, "20 nm": 12.2}, "line": {"5 nm": 22.1, "10 nm": 16.2, "20 nm": 13.0}}, "(100), with the current at right angles to [010]": {"film": {"5 nm": 88.8, "10 nm": 65.0, "20 nm": 52.6}, "line": {"5 nm": 143.0, "10 nm": 89.2, "20 nm": 63.6}}, "(110), with the current along [1-10]": {"film": {"5 nm": 26.0, "10 nm": 18.6, "20 nm": 14.3}, "line": {"5 nm": 32.5, "10 nm": 21.3, "20 nm": 15.4}}, "(110), with the current at right angles to [1-10]": {"film": {"5 nm": 84.3, "10 nm": 63.4, "20 nm": 52.1}, "line": {"5 nm": 142.0, "10 nm": 88.6, "20 nm": 63.2}}, "(101), with the current along [010]": {"film": {"5 nm": 18.8, "10 nm": 14.6, "20 nm": 12.2}, "line": {"5 nm": 22.2, "10 nm": 16.3, "20 nm": 13.1}}, "(101), with the current at right angles to [010]": {"film": {"5 nm": 82.4, "10 nm": 61.8, "20 nm": 50.6}, "line": {"5 nm": 135.0, "10 nm": 85.2, "20 nm": 61.1}}, "(111), with the current along [1-10]": {"film": {"5 nm": 26.0, "10 nm": 18.5, "20 nm": 14.3}, "line": {"5 nm": 32.8, "10 nm": 21.4, "20 nm": 15.6}}, "(111), with the current at right angles to [1-10]": {"film": {"5 nm": 84.0, "10 nm": 62.6, "20 nm": 51.3}, "line": {"5 nm": 138.0, "10 nm": 86.8, "20 nm": 62.1}}}, "mean_resistivity_of_a_10_nm_line": {"range_across_methods_as_percent_of_their_mean": 30.0, "over_copper's_in_the_same_functional": {"r²SCAN": 5.38, "PBEsol": 5.34, "RPBE": 5.51, "r²SCAN with spin–orbit coupling": 7.05}}, "mean_resistivity_of_a_5_nm_line": {"range_across_methods_as_percent_of_their_mean": 26.0, "over_copper's_in_the_same_functional": {"r²SCAN": 4.64, "PBEsol": 4.55, "RPBE": 4.66, "r²SCAN with spin–orbit coupling": 5.81}}, "run_times": ["r²SCAN relaxation of the crystal, with a search for lower electronic states, in the DFT code (5 atoms): 60 s on one H200.", "PBEsol relaxation of the crystal, with a search for lower electronic states, in the DFT code (5 atoms): 248 s on 32 vCPUs (AMD EPYC).", "RPBE relaxation of the crystal, with a search for lower electronic states, in the DFT code (5 atoms): 278 s on 32 vCPUs (AMD EPYC).", "r²SCAN phonons and phonon-limited resistivity, in the DFT code (5 atoms): 2,679 s on 32 vCPUs (AMD EPYC).", "PBEsol phonons and phonon-limited resistivity, in the DFT code (5 atoms): 1,131 s on 32 vCPUs (AMD EPYC).", "RPBE phonons and phonon-limited resistivity, in the DFT code (5 atoms): 2,039 s on 32 vCPUs (AMD EPYC).", "phonons and phonon-limited resistivity in the DFT code, with no result as it passed its time limit: 18,004 s on 32 vCPUs (Intel Xeon).", "r²SCAN with spin–orbit coupling phonons and phonon-limited resistivity, in the DFT code (5 atoms): 600 s on one H200."]}